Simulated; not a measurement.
{"material": "amorphous Si₆₉Al₃₁ oxynitride with 50% N", "nominal_atomic_percent": {"Al": 12.52, "N": 29.81, "O": 29.81, "Si": 27.87}, "how_its_cells_were_made": "The learned potential PET-MAD-S 1.6 cooled 6 melts of about 104 atoms (starting temperature 3800 to 4200 K) at 84 to 93 K/ps, with its pressure corrected to DFT's, to 45% of their starting temperature, and then to 300 K in a few ps. VASP, in r²SCAN+rVV10 without spin, then relaxed each glass's atoms and volume at 0 K. Springs kept the hot anions from pairing. So fast a quench leaves more disorder than a real glass has, and the composition may really crystallise or unmix.", "cell": "Number 5 of 6. One cell's values scatter about the glass's.", "atoms_in_the_cell": {"Al": 13, "N": 31, "O": 31, "Si": 29}, "structure": {"method": "A learned potential's quench, last relaxed in r²SCAN+rVV10 by our DFT code.", "cubic_cell_side_angstrom": 10.637, "positions_angstrom": {"Al": [[4.56, 9.35, 0.51], [9.13, 1.16, 2.47], [9.59, 8.78, 2.32], [9.32, 10.42, 7.66], [6.0, 8.62, 5.78], [7.84, 6.47, 4.16], [1.35, 8.37, 1.05], [10.62, 7.66, 6.54], [2.17, 1.12, 1.16], [4.03, 8.97, 3.06], [7.29, 7.62, 0.63], [3.74, 5.8, 7.16], [7.98, 4.52, 0.59]], "N": [[9.53, 10.25, 3.42], [9.36, 5.52, 3.61], [10.21, 3.54, 7.48], [7.19, 0.98, 2.91], [3.89, 0.55, 0.74], [4.74, 9.65, 6.72], [7.8, 3.78, 2.25], [0.72, 2.17, 5.39], [3.99, 2.92, 10.11], [5.24, 9.46, 9.44], [3.76, 5.79, 5.3], [4.67, 1.43, 8.27], [3.24, 8.35, 1.41], [2.24, 2.67, 7.75], [1.23, 4.49, 9.48], [3.58, 5.55, 0.21], [7.58, 0.16, 8.25], [10.59, 10.35, 9.02], [9.63, 9.27, 6.3], [4.79, 1.44, 3.34], [3.42, 1.36, 5.66], [4.72, 4.33, 7.86], [1.95, 5.25, 6.95], [6.22, 1.35, 5.95], [0.89, 6.79, 5.08], [7.21, 9.44, 4.66], [7.44, 3.11, 8.08], [10.24, 2.73, 2.87], [6.26, 5.86, 3.48], [9.35, 3.66, 10.26], [5.52, 9.77, 2.16]], "O": [[6.24, 4.41, 10.2], [1.1, 2.22, 0.39], [5.13, 3.95, 1.82], [8.84, 3.34, 4.97], [2.16, 1.83, 3.05], [7.04, 6.87, 5.73], [1.44, 7.12, 10.5], [6.95, 8.33, 7.56], [5.53, 7.39, 0.78], [4.88, 8.03, 4.34], [7.09, 5.75, 8.19], [8.16, 6.19, 0.67], [3.8, 6.27, 2.73], [2.92, 10.11, 3.68], [4.13, 7.33, 7.93], [1.26, 10.28, 0.85], [1.62, 4.32, 4.15], [0.41, 7.65, 2.52], [7.74, 8.68, 9.98], [1.43, 0.12, 6.95], [8.94, 1.4, 6.65], [6.22, 3.37, 4.27], [2.8, 9.62, 8.86], [9.36, 0.7, 0.79], [10.12, 8.82, 0.64], [6.12, 1.39, 0.37], [9.29, 6.66, 7.18], [7.81, 8.63, 2.07], [9.17, 7.82, 4.13], [0.95, 4.8, 1.19], [1.13, 8.18, 7.69]], "Si": [[4.66, 4.22, 0.29], [6.28, 4.38, 8.48], [4.72, 6.37, 4.07], [10.51, 6.74, 3.78], [4.74, 0.7, 6.66], [1.94, 1.56, 6.49], [1.84, 5.6, 10.61], [7.32, 1.52, 7.27], [1.24, 4.08, 7.87], [10.37, 10.34, 0.06], [1.01, 2.84, 3.81], [5.46, 0.86, 1.84], [9.1, 3.89, 3.37], [8.94, 9.45, 4.81], [9.02, 3.48, 8.65], [0.42, 3.65, 0.12], [4.15, 8.93, 8.19], [4.05, 6.84, 1.23], [3.81, 2.95, 8.38], [6.85, 9.41, 8.89], [3.33, 0.99, 4.0], [9.85, 2.66, 6.03], [6.22, 1.75, 4.25], [7.73, 6.89, 7.23], [2.04, 5.52, 5.28], [7.04, 9.82, 3.01], [6.32, 4.26, 2.92], [1.32, 9.68, 8.18], [4.73, 1.34, 10.06]]}}, "density": {"method": "The volume that VASP's r²SCAN+rVV10 gave after the learned potential's quench.", "known_error": "It was 4% from the measured density (root mean square) in 45 oxide glasses and dense films.", "g_per_cm3": 2.89}, "thermal_conductivity": {"method": "Calculated by the harmonic theory of Allen and Feldman, in r²SCAN+rVV10 without spin, by our plane-wave PAW DFT code. That relaxed the cell's atoms again at its volume, to 0.003 eV/Å, and found its force constants by perturbation theory, at 500 eV and Γ. They were interpolated to 4×4×4 wavevectors, with the long-ranged forces of the Born charges. A mode's diffusivity sums its couplings to the others by the heat flux, and we gave that sum's delta function a Gaussian's standard deviation of 1.6 meV, which is four spacings of the lower half of the modes. The modes have Bose–Einstein statistics, and the structure is frozen at every temperature. Anharmonicity, the long free paths of sound waves, any electrons' heat and a film's interfaces are left out.", "known_error": "It usually reads low, and it failed its check on films. For about 55 bulk oxide glasses at room temperature, it gave a median 0.8 of the measured value, and 0.65 to 1.1 for eight in ten. About a quarter of those were measured as diffusivities, which we multiplied by our own heat capacities. For 19 oxide and nitride films the median was 0.8 too, but that range was 0.5 to 1.6, and it predicted the changes between one laboratory's films no better than assuming none. In–Zn and In–Ga–Zn oxides read 0.45 to 0.75, and no oxide of Hf or Zr could be checked. Other temperatures are nearly unchecked, and the cold values can be much lower still, as Si₃N₄'s was at 100 K.", "cautions": ["Some of these results are doubtful; see the notes after them."], "at_300_k_w_per_m_k": 1.24, "along_x_y_and_z_at_300_k_w_per_m_k": [1.3, 1.2, 1.22], "by_temperature_w_per_m_k": {"100 K": 0.491, "150 K": 0.765, "200 K": 0.971, "250 K": 1.12, "300 K": 1.24, "400 K": 1.39, "500 K": 1.49, "600 K": 1.55}, "notes_on_the_results": {"cautions": ["In this cell, halving or doubling the Gaussian changes the value at 100 K by 12%."]}}, "dielectric_response": {"method": "Perturbation theory in r²SCAN+rVV10 by our DFT code, on a shifted 2×2×2 mesh, with the ions' part from the harmonic modes at Γ. One soft mode can dominate that part in a cell.", "known_error": "These weren't themselves checked against measurements. In 356 oxide cells both constants were a median 2% above those of a method in VASP, whose static constant erred by about 25% against measured oxides. That one was 1.6 to 1.8 times too high for five of nine films with much La or Zr, and only 0.4 to 0.6 of the four highest measured constants, those of Nb₂O₅, SrTa₂O₆, LaLuO₃ and a bismuth borate.", "electronic_dielectric_constant": 3.25, "static_dielectric_constant": 7.41, "mean_born_charges_e": {"Al": 2.79, "N": -2.24, "O": -1.9, "Si": 3.18}}, "run_times": ["r²SCAN+rVV10 relaxation, perturbation theory with a field and Allen–Feldman sums in our DFT code (104 atoms): 411 s on 16 vCPUs (AMD EPYC)."]}